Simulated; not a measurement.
{"formula": "CrPt3", "space_group": "Pm-3m", "property": "relaxed structure and ground state", "method": {"name": "PBE0", "program": "dft", "in_general": "The crystal is relaxed with density functional theory in a plane-wave PAW code, using PBE0, a hybrid functional with a quarter of exact exchange, with spin. DFT starts from a learned potential's guess (PET-MAD or PET-OMat) where that lies near the starting structure, and from the starting structure too where the guess goes far. A few collinear magnetic orders are tried wherever a moment survives, and the relaxation keeps the starting symmetry unless such an order lowers it. All this is at 0 K, for perfectly ordered crystals, without zero-point energy, spin–orbit coupling, a Hubbard U or long-range dispersion forces. Here r²SCAN relaxes each crystal first and searches its magnetic orders. PBE0 then relaxes it again on a coarser k-mesh, and its energy is corrected to the usual mesh by the change that r²SCAN shows between the two. In HSE06, where we tested it, that leaves an error of about 2 meV per atom in an insulator, and up to 20 in a metal. Where both functionals give a crystal no moments and a gap of over 0.15 eV, and r²SCAN shows that the coarser mesh displaces its structure, that is corrected in the same way."}, "notes": ["PBE0 began from r²SCAN's result, and ran on a coarser k-mesh. Its energy is corrected to the usual mesh by the change that r²SCAN shows between the two, which in a metal leaves it uncertain by 5 to 20 meV per atom."], "caution": "Some of these results are doubtful; see the notes after them.", "structure": {"cell": {"a": 3.91}, "sites": [["Cr", "1a", 0, 0, 0], ["Pt", "3c", 0, 0.5, 0.5]], "relaxed_in": "PBE0", "starting_structure": "a measured one from the Crystallography Open Database", "before_relaxation": {"space_group": "Pm-3m", "cell": {"a": 3.873}, "sites": [["Cr", "1a", 0, 0, 0], ["Pt", "3c", 0, 0.5, 0.5]]}}, "values": {"volume_Å3_per_atom": 14.94, "density_g_per_cm3": 17.71, "formation_energy_eV_per_atom": -0.336, "band_gap_eV": 0.0, "magnetic_order": "antiferromagnetic", "net_spin_moment_μB_per_formula_unit": 0.0, "largest_atomic_spin_moment_μB": 3.3}, "measured": ["Measured at an unlisted temperature: a = 3.873 Å (Bronger and Klemm, Zeitschrift für anorganische und allgemeine Chemie 319, 58, 1962; COD 1524103). The relaxed volume is 2.9% larger."], "notes_on_the_results": {"notes": ["Relaxed CrPt₃: space group Pm-3m, 4 atoms in the primitive cell, 14.94 Å³ per atom, 17.71 g/cm³", "Neighbours: Cr has 12 Pt at 2.76 Å [cuboctahedron]. Pt has 4 Cr at 2.76 Å and 8 Pt at 2.76 Å [cuboctahedron]. The shortest Cr–Cr distance is 3.91 Å.", "Formation energy: −0.336 eV per atom, from antiferromagnetic bcc Cr (space group Im-3m) and fcc Pt (space group Fm-3m, ferromagnetic in the lowest state that our search found in PBE0, unlike the real metal).", "Magnetism: antiferromagnetic, with no net moment. Spins are opposed in 1/6 of the Cr–Cr pairs at 3.91 Å and in 1/3 at 5.53 Å. The spins form (100) layers 3.9 Å apart, two up and two down. The moments within atomic spheres, whose radii are about 0.4 of each atom's shortest bond and so grow with it, are Cr ±3.30, Pt −0.28 to 0.29 μB. r²SCAN searched the magnetic orders from five collinear starts, and its best with opposed spins was then relaxed in PBE0, as were parallel spins. In PBE0 it lies 170 meV per Cr below them, give or take 80 on these k-meshes. In r²SCAN itself, the best order with opposed spins lies 3.1 meV per Cr below parallel spins.", "The d or f electrons can settle in several states. Started with a U on them, they end 25 meV per atom lower than from the usual start, before PBE0 moves any atom, and that state is given. The U itself isn't in the result. In a magnetic alloy or element, PBE0 has several states of the d orbitals, and one of lower symmetry may lie below this one. In our tests in HSE06 one did in four of eight such metals, by 0.04 to 0.21 eV per atom. Opposed spins can themselves lower the symmetry and reach such a state, so the difference between the two orders may be off by as much.", "This state strains the crystal by up to 0.6%, which is averaged out in the structure above.", "r²SCAN had relaxed the crystal to 14.82 Å³ per atom.", "Band gap (PBE0): none, so it is a metal."], "on_the_method": {"caveats": ["The U itself isn't in the result. In a magnetic alloy or element, PBE0 has several states of the d orbitals, and one of lower symmetry may lie below this one. In our tests in HSE06 one did in four of eight such metals, by 0.04 to 0.21 eV per atom. Opposed spins can themselves lower the symmetry and reach such a state, so the difference between the two orders may be off by as much."]}}, "run_times": {"this_calculation": ["r²SCAN single point, 12 runs (spin-polarised): from 5 s (4 atoms, 128 k-points) to 39 s (8 atoms, 432 k-points, light settings) on 4 vCPUs (Intel Xeon), summing to 3.8 min.", "r²SCAN single point, 4 runs (16 atoms, spin-polarised): from 14 s (256 k-points, light settings) to 27 s (864 k-points) on 16 vCPUs (AMD EPYC), summing to 77 s.", "r²SCAN relaxation, 2 runs (spin-polarised, 4 steps): 9 s (4 atoms, 686 k-points) and 9 s (8 atoms, 7×7×7 k-mesh) on 4 vCPUs (Intel Xeon).", "r²SCAN relaxation, 2 runs (spin-polarised): 6 s (4 atoms, 3,456 k-points, 4 steps) and 44 s (16 atoms, 196 k-points, 5 steps) on 16 vCPUs (AMD EPYC).", "r²SCAN relaxation (8 atoms, 7×7×7 k-mesh, spin-polarised, 5 steps): 36 s on 16 vCPUs (AMD EPYC).", "r²SCAN single point, 2 runs (8 atoms, 9×9×9 k-mesh, spin-polarised): 15 to 27 s each on 16 vCPUs.", "PBE0 single point, 2 runs (16 atoms, 128 k-points, spin-polarised): 17 to 23 min each on 32 vCPUs (AMD EPYC).", "PBE0 single point, 2 runs (4 atoms, 8×8×8 k-mesh, spin-polarised): 2.4 to 3.0 min each on 16 vCPUs.", "PBE0 relaxation (16 atoms, 128 k-points, spin-polarised, 5 steps): 38 min on 32 vCPUs (AMD EPYC).", "PBE0 relaxation (4 atoms, 8×8×8 k-mesh, spin-polarised, 4 steps): 3.3 min on 16 vCPUs (AMD EPYC).", "Together these used 45 vCPU-hours."]}}